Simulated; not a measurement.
{"formula": "CsH2PO4", "space_group": "P2_1/m", "property": "cell", "units": {"volume": "Å³ per atom", "a": "Å", "b": "Å", "c": "Å", "β": "degrees"}, "notes": ["A calculated cell leaves out zero-point and thermal expansion, unless its method names them.", "The starting structure is a calculated one from the Materials Project, with 16 atoms in the primitive cell.", "In the real crystal, the H of each of the shortest hydrogen bonds lies in one of two places at random. Here it lies midway between them.", "A method without structure_from relaxed the crystal itself. Its time sums all of its runs on this crystal, with any search of magnetic orders. A method with structure_from starts from that ground state, whose runs its time leaves out, and so does one with relaxed_again_from, which then relaxes the crystal by its own method. Runs on elements and free atoms, which many crystals share, are mostly left out too. Machines differ, so like runs' times can differ severalfold. K-points are counted before symmetry."], "calculated": {"the local density approximation": [{"method": "LDA", "program": "our DFT code", "values": {"volume": 13.46, "a": 4.823, "b": 6.064, "c": 7.887, "β": 110.99}, "vCPU_hours": 0.078, "longest_run": "Our DFT code, LDA relaxation (16 atoms, 54 k-points, 9 steps): 10 s on 4 vCPUs (AMD EPYC)"}], "GGAs": [{"method": "AM05", "program": "VASP 6.6.1", "values": {"volume": 15.12, "a": 4.909, "b": 6.409, "c": 8.199, "β": 110.29}}, {"method": "BLYP", "program": "our DFT code", "values": {"volume": 16.21, "a": 5.038, "b": 6.598, "c": 8.275, "β": 109.5}, "vCPU_hours": 0.076, "longest_run": "Our DFT code, BLYP relaxation (16 atoms, 40 k-points, 9 steps): 11 s on 4 vCPUs (AMD EPYC)"}, {"method": "PBE", "program": "our DFT code", "values": {"volume": 15.47, "a": 4.976, "b": 6.465, "c": 8.166, "β": 109.57}, "vCPU_hours": 0.1, "longest_run": "Our DFT code, PBE single point with band energies (16 atoms, 40 k-points, bands at 104 k-points): 13 s on 16 vCPUs (Intel Xeon)"}, {"method": "PBEsol", "program": "our DFT code", "values": {"volume": 14.47, "a": 4.891, "b": 6.271, "c": 8.06, "β": 110.49}, "vCPU_hours": 0.072, "longest_run": "Our DFT code, PBEsol relaxation (16 atoms, 40 k-points, 8 steps): 9 s on 4 vCPUs (AMD EPYC)"}, {"method": "revPBE", "program": "our DFT code", "values": {"volume": 16.61, "a": 5.066, "b": 6.669, "c": 8.331, "β": 109.27}, "vCPU_hours": 0.087, "longest_run": "Our DFT code, revPBE relaxation (16 atoms, 40 k-points, 10 steps): 12 s on 4 vCPUs (AMD EPYC)"}, {"method": "RPBE", "program": "our DFT code", "values": {"volume": 16.84, "a": 5.094, "b": 6.706, "c": 8.34, "β": 109.01}, "vCPU_hours": 0.14, "longest_run": "Our DFT code, RPBE single point with band energies (16 atoms, 36 k-points, bands at 99 k-points): 17 s on 16 vCPUs (Intel Xeon)"}], "GGAs with dispersion forces": [{"method": "BEEF-vdW", "program": "VASP 6.6.1", "values": {"volume": 15.63, "a": 5.039, "b": 6.52, "c": 7.97, "β": 107.18}}, {"method": "optB86b-vdW", "program": "VASP 6.6.1", "values": {"volume": 14.25, "a": 4.921, "b": 6.239, "c": 7.819, "β": 108.28}}, {"method": "optB88-vdW", "program": "VASP 6.6.1", "values": {"volume": 14.29, "a": 4.932, "b": 6.256, "c": 7.782, "β": 107.82}}, {"method": "PBE+D3", "program": "our DFT code", "values": {"volume": 14.67, "a": 4.927, "b": 6.343, "c": 7.925, "β": 108.61}, "vCPU_hours": 0.086, "longest_run": "Our DFT code, PBE+D3 single point with band energies (16 atoms, 40 k-points, bands at 104 k-points): 9 s on 16 vCPUs (Intel Xeon)"}, {"method": "rev-vdW-DF2", "program": "VASP 6.6.1", "values": {"volume": 14.38, "a": 4.927, "b": 6.263, "c": 7.863, "β": 108.55}}, {"method": "revPBE+D3", "program": "our DFT code", "values": {"volume": 15.03, "a": 4.953, "b": 6.447, "c": 7.888, "β": 107.31}, "vCPU_hours": 0.092, "longest_run": "Our DFT code, revPBE+D3 relaxation (16 atoms, 40 k-points, 8 steps): 10 s on 4 vCPUs (AMD EPYC)"}, {"method": "rVV10", "program": "VASP 6.6.1", "values": {"volume": 14.32, "a": 4.948, "b": 6.247, "c": 7.8, "β": 108.11}}, {"method": "vdW-DF-cx", "program": "VASP 6.6.1", "values": {"volume": 14.38, "a": 4.919, "b": 6.267, "c": 7.875, "β": 108.59}}, {"method": "vdW-DF2", "program": "VASP 6.6.1", "values": {"volume": 15.21, "a": 5.04, "b": 6.395, "c": 7.91, "β": 107.36}}, {"method": "vdW-DF3-opt2", "program": "VASP 6.6.1", "values": {"volume": 14.16, "a": 4.912, "b": 6.222, "c": 7.82, "β": 108.53}}], "meta-GGAs": [{"method": "LAK", "program": "VASP 6.6.1", "values": {"volume": 14.3, "a": 4.945, "b": 6.239, "c": 7.807, "β": 108.23}}, {"method": "MS2", "program": "VASP 6.6.1", "values": {"volume": 14.78, "a": 4.973, "b": 6.309, "c": 7.973, "β": 109.04}}, {"method": "revTPSS", "program": "VASP 6.6.1", "values": {"volume": 15.25, "a": 4.988, "b": 6.402, "c": 8.102, "β": 109.46}}, {"method": "r²SCAN", "program": "our DFT code", "values": {"volume": 14.51, "a": 4.916, "b": 6.296, "c": 7.907, "β": 108.39}, "vCPU_hours": 0.14, "longest_run": "Our DFT code, r²SCAN relaxation (16 atoms, 40 k-points, 7 steps): 14 s on 16 vCPUs (AMD EPYC)"}, {"method": "r²SCAN", "program": "VASP 6.6.1", "values": {"volume": 14.51, "a": 4.914, "b": 6.282, "c": 7.935, "β": 108.64}}, {"method": "r²SCAN+D3", "program": "our DFT code", "values": {"volume": 14.14, "a": 4.893, "b": 6.239, "c": 7.784, "β": 107.77}, "vCPU_hours": 0.23, "longest_run": "Our DFT code, r²SCAN+D3 single point with band energies (16 atoms, 54 k-points, bands at 101 k-points): 19 s on 16 vCPUs (AMD EPYC)"}, {"method": "r²SCAN+D4", "program": "our DFT code", "values": {"volume": 14.23, "a": 4.899, "b": 6.251, "c": 7.815, "β": 107.99}, "vCPU_hours": 0.18, "longest_run": "Our DFT code, r²SCAN+D4 relaxation (16 atoms, 40 k-points, 8 steps): 24 s on 16 vCPUs (Intel Xeon)"}, {"method": "r²SCAN+rVV10", "program": "our DFT code", "values": {"volume": 13.96, "a": 4.884, "b": 6.207, "c": 7.721, "β": 107.4}, "vCPU_hours": 0.18, "longest_run": "Our DFT code, r²SCAN+rVV10 relaxation (16 atoms, 40 k-points, 9 steps): 17 s on 16 vCPUs (AMD EPYC)"}, {"method": "SCAN", "program": "VASP 6.6.1", "values": {"volume": 14.35, "a": 4.901, "b": 6.26, "c": 7.904, "β": 108.82}}], "hybrid functionals": [{"method": "B3LYP", "program": "our DFT code", "values": {"volume": 15.56, "a": 4.978, "b": 6.496, "c": 8.144, "β": 109.01}, "vCPU_hours": 0.42, "longest_run": "Our DFT code, B3LYP relaxation (16 atoms, 16 k-points, 7 steps): 26 s on 16 vCPUs (AMD EPYC)"}, {"method": "HSE06", "program": "our DFT code", "values": {"volume": 15.03, "a": 4.933, "b": 6.403, "c": 8.066, "β": 109.23}, "vCPU_hours": 0.45, "longest_run": "Our DFT code, HSE06 relaxation (16 atoms, 16 k-points, 7 steps): 31 s on 16 vCPUs (AMD EPYC)"}, {"method": "HSE06+D3", "program": "our DFT code", "values": {"volume": 14.1, "a": 4.873, "b": 6.271, "c": 7.747, "β": 107.69}, "vCPU_hours": 0.36, "longest_run": "Our DFT code, HSE06+D3 relaxation (16 atoms, 16 k-points, 6 steps): 29 s on 16 vCPUs (Intel Xeon)"}, {"method": "HSEsol", "program": "our DFT code", "values": {"volume": 14.3, "a": 4.871, "b": 6.272, "c": 7.962, "β": 109.81}, "vCPU_hours": 0.89, "longest_run": "Our DFT code, HSEsol relaxation (16 atoms, 16 k-points, 8 steps): 1.8 min on 16 vCPUs (AMD EPYC)"}, {"method": "PBE0", "program": "our DFT code", "values": {"volume": 15.01, "a": 4.933, "b": 6.401, "c": 8.052, "β": 109.19}, "vCPU_hours": 0.37, "longest_run": "Our DFT code, PBE0 relaxation (16 atoms, 16 k-points, 7 steps): 22 s on 16 vCPUs (AMD EPYC)"}, {"method": "r²SCAN0", "program": "our DFT code", "values": {"volume": 14.38, "a": 4.896, "b": 6.283, "c": 7.877, "β": 108.32}, "vCPU_hours": 0.41, "longest_run": "Our DFT code, r²SCAN0 relaxation (16 atoms, 16 k-points, 6 steps): 41 s on 16 vCPUs (AMD EPYC)"}, {"method": "r²SCANh", "program": "our DFT code", "values": {"volume": 14.46, "a": 4.908, "b": 6.292, "c": 7.892, "β": 108.35}, "vCPU_hours": 0.49, "longest_run": "Our DFT code, r²SCANh relaxation (16 atoms, 16 k-points, 6 steps): 51 s on 16 vCPUs (Intel Xeon)"}], "quantum Monte Carlo and coupled clusters": [{"method": "AFQMC", "program": "Our DFT code; VASP 6.6.1", "structure_from": "r²SCAN", "calculation": "AFQMC on the volume", "qualified_as": {"volume": "in a supercell of 16 atoms, carried to the infinite crystal by the RPA"}, "uncertainty_of_the_calculation": {"volume": 0.26}, "notes": ["Our DFT code calculated the energy by auxiliary-field quantum Monte Carlo (AFQMC) at 13.13, 14.51 and 16.04 Å³ per atom, in a supercell of 16 atoms at one k-point, with a basis made from PBEsol's orbitals. VASP carried it to the infinite crystal by the random-phase approximation (RPA) on Hartree–Fock orbitals. The cell's shape changes as it does under a slight pressure in r²SCAN. At each volume, r²SCAN relaxed the atoms."], "values": {"volume": 14.08}}]}, "without_a_value": [{"methods": ["OFR2 in VASP"], "why": "Our set-up doesn't run it."}]}